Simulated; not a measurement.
{"series": "Conductors on both sides of 11 atomic planes of N-terminated TiN(111)", "what_changes": "the conductor, and with it the match of the lattices", "about": "These values are gathered from the members' own records, and the series may have further members that aren't given here. A pair of members is compared in the methods that have both. The methods disagree on it if two put it in opposite orders, each by more than any stated margin, and it's otherwise too close to tell if one is within that margin. Signs are counted likewise. A percentage is null where the mean size is within the margin. Agreement between methods doesn't show that they're right.", "quantities": [{"quantity": "the specific resistance at 300 K, in fΩ m²", "methods_and_checks": ["Landauer transmission at zero bias between perfect leads, by plane-wave DFT, with every method on one structure. The value is 1/G − (1/G₁ + 1/G₂)/2, where G₁ and G₂ are the ballistic conductances of the two leads alone. This method missed its lab check. On sharp joins of 27 pairs of elemental metals, the main method differed from the resistances measured in cold, mostly sputtered multilayers by a factor of 1.8 on average, with 16 too high, and several off by over threefold. A magnet counted by a quarter of the sum of its two spins' resistances. Without the 4 pairs that mix most in those samples the mean factor was 1.6. Where two pairs' measurements differ by over 75%, it ordered them rightly 83% of the time. Through a layer of h-BN it was many orders of magnitude under the one measurement, whose transferred sheet may not have been in clean contact. We found no usable measurement for a conducting liner, a residue or a compound's join."], "members": [{"member": "Cu(111)", "note": "13:9:13 cells of Cu:TiN:Cu, with their closest rows of metal atoms 14° apart and strains of up to 1.0%. Other forms, in r²SCAN: 3.12 (0.03 J/m² higher).", "r²SCAN": 2.75, "PBEsol": 2.39, "LAK": 2.96}, {"member": "Al3Sc(111)", "note": "1:4:1 cells of Al3Sc:TiN:Al3Sc, with their closest rows of metal atoms 0° apart and strains of up to 2.3%.", "r²SCAN": 4.79, "PBEsol": 4.41, "LAK": 5.01}, {"member": "Ir(111)", "note": "16:13:16 cells of Ir:TiN:Ir, with their closest rows of metal atoms 14° apart and strains of up to 0.5%. Other forms, in r²SCAN: 2.46 (0.01 J/m² higher).", "r²SCAN": 2.67, "PBEsol": 2.39, "LAK": 2.84}, {"member": "Mo(110)", "note": "10:9:10 cells of Mo:TiN:Mo, with their closest rows of metal atoms 0° apart and strains of up to 0.9%.", "r²SCAN": 2.21, "PBEsol": 2.1, "LAK": 2.29}, {"member": "MoSi2(110)", "note": "3:7:3 cells of MoSi2:TiN:MoSi2, with their closest rows of metal or Si atoms 19° apart and strains of up to 0.8%. In r²SCAN, PBEsol and LAK: a crystal has few channels. ", "r²SCAN": 17.3, "PBEsol": 13.9, "LAK": 20.7}, {"member": "Rh(111)", "note": "9:7:9 cells of Rh:TiN:Rh, with their closest rows of metal atoms 19° apart and strains of up to 1.2%. Other forms, in r²SCAN: 2.2 (0.01 J/m² higher).", "r²SCAN": 2.34, "PBEsol": 2.1, "LAK": 2.48}, {"member": "Ru(0001)", "note": "9:7:9 cells of Ru:TiN:Ru, with their closest rows of metal atoms 19° apart and strains of up to 1.6%. Other forms, in r²SCAN: 2.12 (0.01 J/m² higher).", "r²SCAN": 2.19, "PBEsol": 2.03, "LAK": 2.3}, {"member": "RuAl(110)", "note": "6:10:6 cells of RuAl:TiN:RuAl, with their closest rows of metal atoms 19° apart and strains of up to 1.6%.", "r²SCAN": 2.49, "PBEsol": 2.31, "LAK": 2.64}, {"member": "W(110)", "note": "10:9:10 cells of W:TiN:W, with their closest rows of metal atoms 0° apart and strains of up to 1.3%.", "r²SCAN": 2.28, "PBEsol": 2.21, "LAK": 2.3, "PBEsol+SOC": 2.83}], "agreement": {"margin": 0.02, "all methods": {"on_each_member's_sign": {"agree": 9, "disagree": 0}, "on_each_pair's_order": {"agree": 30, "disagree": 1, "too_close_to_tell": 5}}, "PBEsol against r²SCAN": {"on_each_member's_sign": {"agree": 9, "disagree": 0}, "on_each_pair's_order": {"agree": 32, "disagree": 1, "too_close_to_tell": 3}, "mean_difference": -0.576, "mean_absolute_difference_as_percent_of_the_mean_size": 13.3, "mean_absolute_difference_in_changes_between_members_as_percent_of_their_mean_size": 21.1}, "LAK against r²SCAN": {"on_each_member's_sign": {"agree": 9, "disagree": 0}, "on_each_pair's_order": {"agree": 33, "disagree": 0, "too_close_to_tell": 3}, "mean_difference": 0.5, "mean_absolute_difference_as_percent_of_the_mean_size": 11.5, "mean_absolute_difference_in_changes_between_members_as_percent_of_their_mean_size": 20.4}}}, {"quantity": "the work of adhesion (the least, where several interfaces were parted), in J/m²", "methods_and_checks": ["Plane-wave DFT, at 0 K, with the other methods as single points. Works of adhesion missed our lab check, on 12 similar pairs, nearly all with Cu. Clean cells at 0 K differed from the measurements, most of which were made hot, by 99% of their size on average (10 too high)."], "members": [{"member": "Cu(111)", "note": "13:9:13 cells of Cu:TiN:Cu, with their closest rows of metal atoms 14° apart and strains of up to 1.0%.", "r²SCAN": 1.85, "PBEsol": 2.18, "RPBE": 0.94}, {"member": "Al3Sc(111)", "note": "1:4:1 cells of Al3Sc:TiN:Al3Sc, with their closest rows of metal atoms 0° apart and strains of up to 2.3%.", "r²SCAN": 4.55, "PBEsol": 5.13, "RPBE": 3.64}, {"member": "Ir(111)", "note": "16:13:16 cells of Ir:TiN:Ir, with their closest rows of metal atoms 14° apart and strains of up to 0.5%.", "r²SCAN": 1.85, "PBEsol": 2.21, "RPBE": 1.17}, {"member": "Mo(110)", "note": "10:9:10 cells of Mo:TiN:Mo, with their closest rows of metal atoms 0° apart and strains of up to 0.9%.", "r²SCAN": 4.58, "PBEsol": 5.56, "RPBE": 3.84}, {"member": "MoSi2(110)", "note": "3:7:3 cells of MoSi2:TiN:MoSi2, with their closest rows of metal or Si atoms 19° apart and strains of up to 0.8%.", "r²SCAN": 2.44, "PBEsol": 3.16, "RPBE": 1.85}, {"member": "Rh(111)", "note": "9:7:9 cells of Rh:TiN:Rh, with their closest rows of metal atoms 19° apart and strains of up to 1.2%.", "r²SCAN": 2.03, "PBEsol": 2.48, "RPBE": 1.26}, {"member": "Ru(0001)", "note": "9:7:9 cells of Ru:TiN:Ru, with their closest rows of metal atoms 19° apart and strains of up to 1.6%.", "r²SCAN": 2.58, "PBEsol": 3.18, "RPBE": 1.82}, {"member": "RuAl(110)", "note": "6:10:6 cells of RuAl:TiN:RuAl, with their closest rows of metal atoms 19° apart and strains of up to 1.6%.", "r²SCAN": 2.75, "PBEsol": 3.33, "RPBE": 2.0}, {"member": "W(110)", "note": "10:9:10 cells of W:TiN:W, with their closest rows of metal atoms 0° apart and strains of up to 1.3%.", "r²SCAN": 4.41, "PBEsol": 5.39, "RPBE": 3.7}], "agreement": {"margin": 0.05, "all methods": {"on_each_member's_sign": {"agree": 9, "disagree": 0}, "on_each_pair's_order": {"agree": 32, "disagree": 1, "too_close_to_tell": 3}}, "PBEsol against r²SCAN": {"on_each_member's_sign": {"agree": 9, "disagree": 0}, "on_each_pair's_order": {"agree": 32, "disagree": 1, "too_close_to_tell": 3}, "mean_difference": 0.62, "mean_absolute_difference_as_percent_of_the_mean_size": 20.6, "mean_absolute_difference_in_changes_between_members_as_percent_of_their_mean_size": 20.8}, "RPBE against r²SCAN": {"on_each_member's_sign": {"agree": 9, "disagree": 0}, "on_each_pair's_order": {"agree": 32, "disagree": 1, "too_close_to_tell": 3}, "mean_difference": -0.758, "mean_absolute_difference_as_percent_of_the_mean_size": 25.2, "mean_absolute_difference_in_changes_between_members_as_percent_of_their_mean_size": 8.8}}}]}